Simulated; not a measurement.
{"formula": "Ba3PtAg", "space_group": "Cmmm", "property": "relaxed structure and formation energy", "method": {"name": "r²SCAN", "program": "our DFT code", "known_error": "On alloys and other crystals with few anions or none in our tests, it missed measured formation enthalpies by 0.05 eV per atom and volumes by 1.5% on average. Its competing phases and elements may have used any of our builds. Put on one zero, their energies agreed within 0.13 meV per atom in nine of ten, but about one magnetic run in fifty ended in another state."}, "notes": ["A learned potential took the relaxation's first steps, and DFT finished it. No distortion of lower symmetry was looked for, except any that an order of spins or orbitals brings, so the crystal may be unstable against one.", "The values with spin–orbit coupling rest on a further run, with no atom moved. All the others leave it out. In our tests on six compounds, our DFT code and VASP differed by 0.01 eV per atom on average in the coupling's effect on the formation energy.", "The hull is built from a list of measured and predicted phases of these elements, in the same method. Most of those were relaxed by a learned potential and then loosely by DFT, which in a few left the potential's cell as it was.", "In our tests the cohesive energies of 22 transition metals missed by 0.4 eV per atom on average, and a compound carries its elements' errors in proportion.", "The states at the Fermi level are averaged over about 0.1 eV.", "A label such as Ba1 counts that element's sites, in the structure's order.", "The formation energy is relative to bcc Ba, fcc Pt and fcc Ag.", "Our list of phases has no other structure of this formula, so none was compared."], "structure": {"cell": {"a": 11.291, "b": 15.827, "c": 4.557}, "sites": [["Ba", "4i", 0, 0.3412, 0], ["Ba", "8q", 0.1855, 0.1257, 0.5], ["Pt", "4e", 0.25, 0.25, 0], ["Ag", "2a", 0, 0, 0], ["Ag", "2c", 0.5, 0, 0.5]], "relaxed_in": "r²SCAN", "before_relaxation": {"source": "a calculated one from the Alexandria database", "space_group": "Cmmm", "cell": {"a": 11.409, "b": 16.082, "c": 4.587}, "sites": [["Ba", "4i", 0, 0.3379, 0], ["Ba", "8q", 0.1859, 0.1259, 0.5], ["Pt", "4e", 0.25, 0.25, 0], ["Ag", "2a", 0, 0, 0], ["Ag", "2c", 0.5, 0, 0.5]]}}, "values": {"formation_energy_eV_per_atom": -0.474, "energy_above_hull_meV_per_atom": 66, "cohesive_energy_eV_per_atom": 3.41, "band_gap_eV": 0.0, "states_at_fermi_level_per_eV_per_atom": 0.54, "unenhanced_sommerfeld_coefficient_mJ_per_K2_per_mol_of_atoms": 1.27, "density_g_per_cm3": 5.83, "volume_Å3_per_atom": 40.72, "magnetic_order": "none", "formation_energy_with_spin_orbit_eV_per_atom": -0.445, "band_gap_with_spin_orbit_eV": 0.0, "states_at_fermi_level_with_spin_orbit_per_eV_per_atom": 0.5, "dimensions_of_bonding": 3, "is_polar": false, "nearest_neighbours_Å": {"Ba–Pt": 3.1, "Ba–Ag": 3.39}, "neighbours": {"Ba1": "2 Pt at 3.17 Å and 2 Ag at 3.39 Å", "Ba2": "2 Pt at 3.10 Å (95° apart), 3 Ag (2 at 3.68 and 1 at 4.07 Å) and 1 Ba at 3.98 Å", "Pt": "6 Ba (4 at 3.10 and 2 at 3.17 Å) [octahedron, angles 85 to 95°]", "Ag1": "8 Ba at 3.68 Å [cube]", "Ag2": "8 Ba (4 at 3.39 and 4 at 4.07 Å)"}, "lowest_mixture_of_other_formulas": [{"formula": "Ba2Pt", "space_group": "R-3m", "share_of_atoms": 0.6, "formation_energy_eV_per_atom": -0.723, "structure_is_from": "Alexandria"}, {"formula": "BaAg", "space_group": "Pnma", "share_of_atoms": 0.4, "formation_energy_eV_per_atom": -0.267, "structure_is_from": "the Materials Project"}], "energy_above_that_mixture_meV_per_atom": 66}, "notes_on_the_results": {"notes": ["No lower state came from starting with parallel spins."]}, "run_times": {"relaxation_and_ground_state": ["The learned potential PET-MAD, first guess at the structure, which DFT may not use (10 atoms): 10 s on 4 vCPUs (AMD EPYC).", "Our DFT code, r²SCAN single point, 4 runs (10 atoms): from 11 s (96 k-points, light settings) to 34 s (96 k-points, spin-polarised, light settings) on 4 vCPUs (AMD EPYC), summing to 98 s.", "Our DFT code, r²SCAN relaxation, 2 runs (10 atoms): 14 s (120 k-points, 5 steps) and 14 s (275 k-points, 3 steps) on 16 vCPUs (AMD EPYC).", "Our DFT code, r²SCAN single point with band energies (10 atoms, 120 k-points, bands at 102 k-points): 14 s on 16 vCPUs (AMD EPYC).", "Our DFT code, r²SCAN single point with density of states (10 atoms, 63 k-points, 504-point k-mesh for the density of states): 12 s on 16 vCPUs (AMD EPYC).", "Our DFT code, r²SCAN+SOC single point with density of states (10 atoms, 63 k-points, 504-point k-mesh for the density of states): 56 s on 16 vCPUs (AMD EPYC).", "Together these used 37 vCPU-minutes."]}}